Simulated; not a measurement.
{"formula": "BaAg", "space_group": "Pnma", "property": "surface energy and work function", "of": {"face": "(0 0 1)", "termination": "Ag, with Ba at 0.12 Å beneath it as cut"}, "method": {"name": "r²SCAN on a slab", "program": "dft", "known_error": "In our r²SCAN tests, work functions were 0.2 eV too low on average and up to 0.7 (37 faces of 16 crystals), and five elements' mean surface energies within 21% of measurement; compounds' are untested."}, "notes": ["The surface stress is rough: in our test on one face of a metal, it went from 0.8 to 1.9 N/m with the mesh and the thickness.", "The cut breaks 13.8 Ba–Ag (3.45 to 3.68 Å), 13.8 Ba–Ba (4.32 to 4.39 Å) and 4.6 Ag–Ag (2.96 Å) bonds per nm², for the two new faces together.", "The slab is bare and stoichiometric. A learned potential (PET-OMat) chose its cut and starting positions, from which r²SCAN relaxed it. A reconstruction may have been missed, and no other thickness was tried."], "values": {"surface_energy_J_per_m2": 0.45, "work_function_eV": 2.3, "tensile_surface_stress_averaged_over_directions_N_per_m": 0.3, "outer_atoms_move_out_from_slab_middle_A": {"Ag": -0.38}}, "structure": {"cell": {"a": 8.749, "b": 4.976, "c": 6.641}, "sites": [["Ba", "4c", 0.1813, 0.25, 0.1308], ["Ag", "4c", 0.033, 0.25, 0.6129]], "relaxed_in": "r²SCAN", "starting_structure": "a measured one from the Crystallography Open Database", "slab": {"atoms": 16, "thickness_A": 13.3, "surface_cell": {"a": 4.98, "b": 8.75, "gamma": 90.0}}}, "ground_state": {"method": "r²SCAN", "program": "dft", "energy_above_hull_meV_per_atom": 0, "magnetic_order": "none"}, "notes_on_the_results": {"notes": ["Another cut of this face gives 0.49 J/m²."]}, "run_times": {"this_property": ["The learned potential PET-OMat, first guess at the structure, which DFT may not use (8 atoms): 9 s on 4 vCPUs (AMD EPYC).", "The learned potential PET-OMat, screening and relaxations of candidate slabs, 3 runs (at most 112 atoms): from 20 s (1 face) to 2.2 min (14 faces) on 16 vCPUs, summing to 2.9 min.", "r²SCAN relaxation in a fixed cell, 5 runs (cell with vacuum): from 23 s (16 atoms, 40 k-points, 4 steps) to 48 s (24 atoms, 32 k-points, 4 steps) on 16 vCPUs (AMD EPYC), summing to 3.0 min.", "r²SCAN single point, 8 runs: from 14 s (8 atoms, 770 k-points) to 56 s (16 atoms, 77 k-points, cell with vacuum) on 16 vCPUs (AMD EPYC), summing to 4.1 min.", "Together these used 2.7 vCPU-hours.", "These runs were for 5 cuts of its faces together."]}}